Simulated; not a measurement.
{"formula": "BiCo4O8", "space_group": "C2/m", "property": "Bader charges", "method": {"name": "r²SCAN+U (U = 2.3 eV on Co), with Bader's analysis of the density", "program": "our DFT code", "known_error": "In our tests on over 100 crystals, our DFT code's and VASP's mean charges of an element differed by 0.01 e in the median, and by about 0.3 e at most, in perchlorates, where our DFT code's match a calculation with all the electrons."}, "notes": ["Sites are numbered by element in the order of the structure's list, and are given only where an element's atoms differ by 0.05 e or more.", "A Bader charge is not an oxidation state: in a salt it's usually smaller, and in an alloy it also counts how the atoms share the space.", "Our own script averages the atoms' charges, and gives any maximum of the density on a bond between two like atoms of a non-metal or metalloid to those atoms.", "The values leave out spin–orbit coupling.", "The remaining notes are on the crystal's structure and ground state.", "In our tests on oxides, the gap in r²SCAN with a U missed measured ones by 0.5 eV on average, and was about as often too wide as too narrow.", "r²SCAN+U can choose the wrong magnetic order, or give one to a crystal that really has none.", "With a U, an order of the d orbitals can distort a crystal far more than it really does."], "values": {"mean_charges_e": {"Bi": 2.11, "Co": 1.54, "O": -1.03}, "charges_of_unlike_sites_e": {"Co1": 1.64, "Co2": 1.55, "Co3": 1.48, "O1": -0.96, "O2": -1.08, "O3": -1.04}, "mean_basin_volumes_Å3": {"Bi": 20.0, "Co": 7.0, "O": 12.8}}, "structure": {"cell": {"a": 9.718, "b": 5.641, "c": 6.44, "beta": 121.09}, "sites": [["Bi", "2a", 0, 0, 0], ["Co", "2c", 0, 0, 0.5], ["Co", "2d", 0, 0.5, 0.5], ["Co", "4f", 0.25, 0.25, 0.5], ["O", "4i", 0.2219, 0, 0.6711], ["O", "4i", 0.2695, 0, 0.3181], ["O", "8j", 0.0209, 0.2459, 0.3185]], "relaxed_in": "r²SCAN+U (U = 2.3 eV on Co)", "starting_structure": "a calculated one from the Alexandria database"}, "ground_state": {"method": "r²SCAN+U", "program": "our DFT code", "energy_above_hull_meV_per_atom": 110, "magnetic_order": "ferromagnetic"}, "notes_on_the_results": {"notes": ["The remaining notes are on the crystal's structure and ground state.", "The crystal's relaxation began in space group R-3m with 13 atoms in the primitive cell, and didn't keep that symmetry."]}, "run_times": {"this_property": ["Our DFT code, r²SCAN+U single point with Bader charges (13 atoms, 288 k-points, spin-polarised): 54 s on 16 vCPUs (AMD EPYC)."]}}